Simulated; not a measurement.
{"formula": "Fe21Al2B6", "space_group": "Fm-3m", "property": "magnetic moments under pressure", "method": {"name": "r²SCAN, from cells of slightly less and more volume with the shape and atoms relaxed, at 0 K", "program": "dft", "known_error": "In our tests of r²SCAN on three strongly magnetic metals, the net moment's fall with pressure was within 12% of the measured one in two of them, but three times too small in YFe₂, and in 29 crystals whose d ln m/d ln V was 1 or more, another meta-GGA found no magnetic order in half, and typically differed by a factor of two in the rest."}, "notes": ["The remaining notes are on the crystal's structure and ground state.", "r²SCAN puts the magnetic metals Cr, Fe and Co too low in energy beside many of their compounds, so one that has been made can seem unstable, most of all where that element is among its competing phases.", "r²SCAN can give a metal moments that are too large, or that the real one lacks, and can choose the wrong order."], "caution": "Some of these results are doubtful; see the notes after them.", "structure": {"cell": {"a": 10.677}, "sites": [["Fe", "4a", 0, 0, 0], ["Fe", "32f", 0.385, 0.385, 0.385], ["Fe", "48h", 0, 0.1724, 0.1724], ["Al", "8c", 0.25, 0.25, 0.25], ["B", "24e", 0.275, 0, 0]], "relaxed_in": "r²SCAN", "starting_structure": "a calculated one from the Alexandria database"}, "values": {"log_moment_slope_with_log_volume": 0.86, "hydrostatic_bulk_modulus_GPa": 181}, "ground_state": {"method": "r²SCAN", "program": "dft", "energy_above_hull_meV_per_atom": 44, "magnetic_order": "ferromagnetic"}, "notes_on_the_results": {"notes": ["With 2% less and more volume (steps of 0.02 in ln V), and the shape and atoms relaxed, in the same magnetic order, the pressure changes by +3.72 and −3.52 GPa, which is a bulk modulus of 181 GPa.", "The integral of the spin density's size, which is 1.98 μB per atom, changes by −1.80% when squeezed and by +1.62% when stretched, so d ln m/d ln V is 0.86. The net moment changes by −0.919 and +0.796 μB per formula unit.", "Its elastic constants didn't settle whether the structure is mechanically stable, and these results are for it with its symmetry kept."]}, "run_times": {"this_property": ["r²SCAN relaxation in a fixed cell, 3 runs (29 atoms, 7×7×7 k-mesh, spin-polarised, 3 steps): 33 to 43 s each on 16 vCPUs (AMD EPYC), summing to 1.9 min."]}}